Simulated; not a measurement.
{"formula": "Y2Ni2Au", "space_group": "Cmmm", "property": "optical response and colour of a metal", "method": {"name": "r²SCAN", "program": "dft", "known_error": "In our tests on 21 metals, its reflectance near 633 nm missed the measured one by 4 percentage points in the median, but by 19 to 28 in copper, TiN and AuAl₂, and in an earlier test by 38 in VN."}, "notes": ["The spectrum is that of independent particles, without local fields or spin–orbit coupling. The free electrons' damping isn't calculated, but taken as 0.1 eV. The transitions between bands are smeared by 0.1 eV, and their lifetimes, which would smooth peaks and dips, are left out.", "A reflectance is a flat surface's at normal incidence, and the colour is that of its mirror reflection in daylight. They and ε are means over polarisations. The film is free-standing and has that mean ε, and the sunlight is AM1.5G. The sphere is far smaller than the wavelength, and a value for a range is a mean over photon energy.", "r²SCAN puts the filled d bands of Au too high, so any transitions from them begin too low, in a true metal by some tenths of an eV.", "The lowest plasmon is taken as the first energy at which ε₁ rises through zero with an ε₂ under 2, or under 5 if that zero is sharp. The strongest peak of energy loss can lie far higher. Over 8 eV ε₁ often grazes zero, so the plasmon can be many eV wide, and another zero could have counted. Its energy hasn't been tested against measurement."], "values": {"unscreened_plasma_energy_of_free_electrons_eV": 4.57, "least_unscreened_plasma_energy_over_polarisations_eV": 4.45, "polarisation_of_plasmon_and_onset": "none, as they are those of the mean ε", "lowest_plasmon_eV": 12.5, "interband_onset_eV": null, "reflectance_percent": {"450 nm": 51, "550 nm": 55, "633 nm": 57, "650 nm": 58}, "permittivity_at_633_nm": {"ε1": -4.8, "ε2": 18}, "interband_ε2": {"0.5 eV": 52, "0.75 eV": 32, "1 eV": 28, "1.25 eV": 23, "1.5 eV": 21, "2 eV": 17, "3 eV": 10, "5 eV": 6.3}, "plasmonic_quality_−ε1/ε2_at_633_nm": 0.27, "colour_CIELAB": {"L*": 79, "a*": 0, "b*": 4, "C*": 4}, "sunlight_absorbed_by_an_opaque_piece_percent": 40, "daylight_through_a_10_nm_film_percent": 28, "width_of_hyperbolic_range_eV": 0.0, "absorption_of_a_small_sphere_in_water_um2_per_um3": {"400 to 700 nm": 20, "700 to 1350 nm": 6.1}, "mean_interband_ε2_from_800_to_2500_nm": 29}, "structure": {"cell": {"a": 3.803, "b": 13.628, "c": 3.67}, "sites": [["Y", "4i", 0, 0.13, 0], ["Ni", "4j", 0, 0.3009, 0.5], ["Au", "2c", 0.5, 0, 0.5]], "relaxed_in": "r²SCAN", "starting_structure": "a calculated one from the Alexandria database"}, "ground_state": {"method": "r²SCAN", "program": "dft", "energy_above_hull_meV_per_atom": 17, "magnetic_order": "none"}, "notes_on_the_results": {"notes": ["The free electrons' plasma energy is 4.57 eV (4.8 along a, 4.5 along b and 4.5 along c). With the transitions between bands, the lowest plasmon lies at 12.50 eV, where the mean ε₁ rises through zero and ε₂, with the free electrons' part, is 0.91.", "The mean ε₂ of the transitions between bands is already over 1 at 0.3 eV, the lowest energy that is looked at, so no onset is given. A clear window, in which it stays under 1 just above the plasmon, is looked for only where the plasmon lies under 5 eV.", "At 633 nm, depending on the polarisation, it reflects 54% along a, 57% along b and 61% along c, a contrast of 7 points.", "The absorption of a small sphere of it in water has no strong, clear peak between 0.5 and 5 eV, but rises to 69 μm² per μm³ by 5 eV. The sphere's plasmon needs ε₁ near −3.5 and a small ε₂.", "From 4.20 eV to 4.78 eV, ε₁ is negative for one polarisation and positive for another, and that is the widest of several such stretches. But to count as hyperbolic it has to be larger in size than ε₂ in both, and no such range is 0.05 eV wide. Within that stretch it comes nearest at 4.56 eV, where ε is −1.3 + 5.5i along a, 1.1 + 6.1i along b and −0.54 + 6.7i along c."]}, "run_times": {"this_property": ["r²SCAN single point with independent-particle optics (5 atoms, 672 k-points, 49 empty bands): 12 min on 4 vCPUs (AMD EPYC)."]}}